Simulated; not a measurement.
{"material": "amorphous Al₀.₇Si₀.₃O₁.₂N₀.₃ on monolayer WSe₂", "family": "amorphous insulators on monolayer channels", "design": {"channel": "WSe2", "host": "Al", "guest": "Si", "share": 0.3, "nitrogen": 0.2}, "what": "one periodic stack of amorphous Al₀.₇Si₀.₃O₁.₂N₀.₃ and monolayer WSe₂, with two interfaces", "formula": "Al42W12H8N18O76Se24Si18", "method": "A stack is periodic, with one perfect trigonal prismatic sheet of 12 formula units between the two faces of a film of the insulator. The film was melted and quenched alone by the learned potential PET-MAD, with every mass set to 25 u, and four hydrogens on each face, which extra anions balance (two H₂O in an oxide). Restraints kept it within 21 Å, the anions apart, and each hydrogen on an anion near its face. That potential, with D3's dispersion, laid the sheet on the film and set the stack's height. Then r²SCAN+rVV10 relaxed its atoms for up to about eight steps at Γ, and r²SCAN at one other k-point lined up the sheet and the film's middle by the potentials at their atoms. The insulator's edges are medians over 6 cells of the glass alone, which PET-MAD quenched and r²SCAN relaxed. They are from PBE0 with 1/ε∞ of exact exchange, in one snapshot of PET-MAD's zero-point and 300 K vibrations. The sheet is cut from the 2H crystal, as r²SCAN+rVV10 relaxes that. Its edges are the free sheet's in HSE06, each moved as spin–orbit coupling moves r²SCAN's. The code is our DFT code, but for the crystal, the spin–orbit shifts and the glass's ε∞, which are VASP's. VASP is version 6.6.1, in our patched build r9 for the channel, and our patched build r10 for the permittivity. Stacks and cells of the glass are tested by their structures, with limits of our own, and those that fail are left out of the means. A stack fails if its film flew apart in the melt, if its film is polarised, if it holds a molecule of N₂, or if it partly crystallised. A cell of the glass fails for either of the last two reasons, and also counts as partly crystallised if neighbouring cations' bond-order vectors q₆ overlap by over 0.5 on average. One with a bond between two anions is also run in r²SCAN on 2×2×2 k-points, and fails unless it has a gap of at least 0.5 eV there. Any that fail several tests are counted under only one. The method's own check against measurements was made without these tests. A film counts as polarised if its ions' formal charges, such as −2 for O, add up to a dipole of over 15 e Å, or if its potential varies by over 1 eV with depth. That potential is r²SCAN's at the atoms, less the bulk glass's, averaged over each of six layers 3 Å deep, and without the part that the two surfaces share in the median of this design's films. PET-MAD gives forces in two ways, as the gradient of its energy and by a quicker direct prediction, which needn't agree with it. The glass alone was quenched with the gradient. The stacks, and the glasses in the method's own check against measurements, were quenched with the direct forces.", "check_against_measurements": {"summary": "This method failed its check, against 20 barriers for holes by photoemission on MoS₂ and WS₂ of one or more layers. A change of insulator was 1.31 eV off (root mean square), where 0.5 was allowed and predicting no change gives 1.28. The values were 1.0 eV off, and the worst, one each of TiO₂ and ZnO, 2.5 eV. Three changes of channel on silica were 0.95 eV off, against 0.57. Six conduction edges by internal photoemission were from 0.4 eV too low to 1.4 eV too high. These figures are from before hydrogen was tethered to the anions in the melt. The channel's gap, which the barrier for electrons subtracts, is unchecked, as are the density, the permittivity and the bonds.", "properties": {}}, "caveats": ["A stack has a gap if r²SCAN gives it over 0.3 eV at its one k-point. The others are averaged in, and the mean is unsound if they are the majority.", "By our own rule, a cell is partly crystallised if its cations' strongest Bragg peak is over half a perfect crystal's. Glassy ones have 0.15 to 0.4 of it, and some lie between.", "The hybrid's gaps of these glasses can miss those of real films by about 2 eV either way. Silica's is 9.9 eV against a measured 8.9 (Afanas'ev and Stesmans, 2000).", "The quick quench leaves defects in some films, such as molecules of water, or silicon with under four anions."], "caution": "Some of these results are doubtful; see the notes after them.", "this_stack": {"electron_barrier_ev": 2.113, "hole_barrier_ev": 2.709, "r2scan_gap_at_one_k_point_ev": 2.264}, "mean_of_all_stacks": {"electron_barrier_ev": 1.739, "hole_barrier_ev": 3.08, "percent_with_a_gap": 100.0}, "stacks_in_the_mean": "7 of 16", "partly_crystallised": false, "strongest_bragg_peak_of_the_cations": 0.241, "closest_pair_across_without_hydrogen": {"atoms": "Se–O", "angstrom": 3.1}, "hydrogens_on_no_anion": 0, "oxygens_with_two_or_more_hydrogens": 0, "silicons_with_under_four_anions": 1, "quench_ps": 13.8, "structure_from_learned_potential": {"lattice_angstrom": [[11.424, 0.0, 0.0], [-5.712, 9.894, 0.0], [0.0, 0.0, 26.959]], "sites_fractional": [["W", 0.1739, 0.6741, 0.0644], ["Se", 0.8396, 0.3406, 0.0022], ["Se", 0.8442, 0.3404, 0.1246], ["W", 0.3409, 0.0066, 0.0649], ["Se", 0.0065, 0.673, 0.0027], ["Se", 0.0076, 0.6736, 0.1265], ["W", 0.1736, 0.1744, 0.0641], ["Se", 0.8392, 0.8391, 0.0037], ["Se", 0.8415, 0.8413, 0.127], ["W", 0.341, 0.5071, 0.0647], ["Se", 0.0064, 0.1722, 0.002], ["Se", 0.0076, 0.1749, 0.1256], ["W", 0.5073, 0.8406, 0.0651], ["Se", 0.1758, 0.5085, 0.0023], ["Se", 0.1731, 0.5063, 0.1256], ["W", 0.5062, 0.3394, 0.0656], ["Se", 0.174, 0.0061, 0.003], ["Se", 0.1737, 0.008, 0.1249], ["W", 0.6736, 0.6739, 0.0659], ["Se", 0.3419, 0.3408, 0.003], ["Se", 0.3389, 0.3397, 0.1266], ["W", 0.8406, 0.0071, 0.0648], ["Se", 0.5085, 0.6744, 0.0034], ["Se", 0.5062, 0.6735, 0.127], ["W", 0.674, 0.174, 0.0648], ["Se", 0.3416, 0.8406, 0.003], ["Se", 0.3398, 0.8398, 0.1266], ["W", 0.8411, 0.5072, 0.0647], ["Se", 0.5067, 0.1737, 0.0039], ["Se", 0.5075, 0.1732, 0.1271], ["W", 0.0064, 0.8392, 0.0647], ["Se", 0.6724, 0.507, 0.0046], ["Se", 0.6744, 0.5058, 0.1272], ["W", 0.0084, 0.3403, 0.0632], ["Se", 0.6738, 0.0076, 0.0036], ["Se", 0.6743, 0.0077, 0.1266], ["Al", 0.8191, 0.6122, 0.2904], ["Al", 0.7733, 0.1532, 0.7673], ["N", 0.8183, 0.6532, 0.8079], ["O", 0.9988, 0.3012, 0.6751], ["O", 0.8391, 0.1584, 0.3645], ["O", 0.6967, 0.5547, 0.4874], ["O", 0.3419, 0.9313, 0.3985], ["Si", 0.8033, 0.7752, 0.8376], ["O", 0.944, 0.1507, 0.5574], ["N", 0.9518, 0.5405, 0.4826], ["Al", 0.598, 0.7853, 0.8648], ["O", 0.2497, 0.6368, 0.5432], ["O", 0.9602, 0.2728, 0.7778], ["Al", 0.3435, 0.7972, 0.4339], ["Si", 0.0575, 0.0456, 0.443], ["O", 0.5677, 0.891, 0.8996], ["Al", 0.0769, 0.024, 0.787], ["Al", 0.2806, 0.9987, 0.6114], ["Al", 0.0899, 0.5138, 0.5189], ["O", 0.0861, 0.1621, 0.2445], ["O", 0.573, 0.0386, 0.3293], ["Al", 0.4072, 0.8998, 0.3409], ["O", 0.9941, 0.4712, 0.3895], ["O", 0.4537, 0.6505, 0.8372], ["N", 0.2323, 0.5519, 0.6468], ["Si", 0.7279, 0.1355, 0.3201], ["O", 0.6954, 0.7874, 0.6227], ["Al", 0.1278, 0.3233, 0.2604], ["O", 0.6584, 0.0548, 0.4431], ["Al", 0.1327, 0.8633, 0.7197], ["Al", 0.9644, 0.3376, 0.3544], ["O", 0.5879, 0.71, 0.4429], ["Al", 0.7553, 0.8114, 0.3262], ["O", 0.9623, 0.7155, 0.7182], ["N", 0.6346, 0.1408, 0.5489], ["O", 0.9, 0.4328, 0.833], ["O", 0.2538, 0.9077, 0.5551], ["O", 0.5704, 0.6818, 0.324], ["O", 0.7024, 0.5646, 0.6453], ["O", 0.722, 0.2412, 0.7247], ["O", 0.4596, 0.1276, 0.4701], ["O", 0.4543, 0.455, 0.7748], ["Al", 0.5225, 0.6328, 0.7761], ["N", 0.442, 0.2536, 0.7242], ["O", 0.1896, 0.6518, 0.4459], ["O", 0.7744, 0.1258, 0.2629], ["N", 0.6984, 0.8171, 0.8044], ["Si", 0.6453, 0.6621, 0.6593], ["Al", 0.1294, 0.8019, 0.2789], ["O", 0.2737, 0.3874, 0.5819], ["Si", 0.5719, 0.2058, 0.5922], ["O", 0.4225, 0.1765, 0.3769], ["O", 0.3886, 0.3837, 0.3383], ["Al", 0.767, 0.1044, 0.5707], ["N", 0.468, 0.8215, 0.5922], ["Al", 0.3459, 0.5889, 0.5862], ["Al", 0.0352, 0.6042, 0.7079], ["Al", 0.3026, 0.63, 0.8092], ["Al", 0.774, 0.0309, 0.4138], ["Al", 0.3932, 0.0932, 0.6956], ["O", 0.9855, 0.9351, 0.3984], ["Si", 0.3429, 0.3153, 0.7473], ["N", 0.3759, 0.6402, 0.744], ["O", 0.4224, 0.7758, 0.3799], ["O", 0.8397, 0.5506, 0.5661], ["O", 0.0612, 0.5218, 0.7547], ["O", 0.7113, 0.8969, 0.37], ["O", 0.3947, 0.9837, 0.7404], ["Al", 0.2041, 0.0379, 0.5188], ["Al", 0.6098, 0.3524, 0.2461], ["N", 0.3233, 0.4727, 0.2522], ["Al", 0.3463, 0.817, 0.5471], ["N", 0.1741, 0.1978, 0.7655], ["O", 0.4244, 0.8774, 0.4889], ["O", 0.1666, 0.9344, 0.7815], ["O", 0.2152, 0.9858, 0.6734], ["O", 0.2376, 0.1087, 0.5833], ["O", 0.1346, 0.936, 0.2389], ["Al", 0.3461, 0.283, 0.5692], ["N", 0.6437, 0.513, 0.2686], ["O", 0.6348, 0.3252, 0.8112], ["Al", 0.6213, 0.3248, 0.744], ["Al", 0.4941, 0.5168, 0.2966], ["Al", 0.0843, 0.2763, 0.7304], ["O", 0.6699, 0.1139, 0.8184], ["Al", 0.3281, 0.9513, 0.8006], ["O", 0.2166, 0.0301, 0.4481], ["O", 0.1972, 0.7543, 0.7063], ["O", 0.2047, 0.1469, 0.323], ["O", 0.7218, 0.7429, 0.8894], ["Al", 0.7986, 0.4951, 0.6262], ["O", 0.5035, 0.2953, 0.575], ["O", 0.2648, 0.3835, 0.7081], ["O", 0.087, 0.8891, 0.3238], ["O", 0.8833, 0.9388, 0.2852], ["Si", 0.8446, 0.2926, 0.2507], ["Al", 0.0817, 0.0292, 0.2803], ["O", 0.2873, 0.8279, 0.2953], ["O", 0.2713, 0.2354, 0.509], ["O", 0.5063, 0.6281, 0.5454], ["O", 0.4263, 0.0806, 0.8401], ["O", 0.9052, 0.0587, 0.4527], ["Al", 0.8091, 0.2679, 0.6661], ["N", 0.7026, 0.7153, 0.7212], ["O", 0.701, 0.3135, 0.6286], ["Al", 0.5438, 0.9588, 0.6402], ["Si", 0.3639, 0.0762, 0.4226], ["N", 0.1578, 0.2207, 0.422], ["O", 0.7429, 0.4908, 0.8976], ["O", 0.0268, 0.7195, 0.4014], ["O", 0.7316, 0.0992, 0.6355], ["Al", 0.2109, 0.279, 0.3594], ["O", 0.4753, 0.5795, 0.6594], ["Si", 0.8064, 0.6476, 0.744], ["Si", 0.9811, 0.8098, 0.369], ["N", 0.0258, 0.4095, 0.5764], ["O", 0.9764, 0.65, 0.269], ["O", 0.742, 0.331, 0.2253], ["Si", 0.2459, 0.33, 0.4688], ["N", 0.9412, 0.4873, 0.6588], ["O", 0.7807, 0.0236, 0.7363], ["Si", 0.7769, 0.8844, 0.7484], ["Si", 0.3364, 0.5476, 0.6905], ["O", 0.6342, 0.2224, 0.9002], ["Al", 0.782, 0.4858, 0.8358], ["Al", 0.5561, 0.744, 0.3854], ["Si", 0.5878, 0.1807, 0.8432], ["O", 0.3173, 0.7918, 0.8011], ["Si", 0.0185, 0.4302, 0.8035], ["Al", 0.8975, 0.0109, 0.5168], ["O", 0.142, 0.3785, 0.496], ["Si", 0.0348, 0.5957, 0.4268], ["Al", 0.5474, 0.5824, 0.4847], ["Al", 0.3839, 0.2241, 0.3223], ["Al", 0.098, 0.3073, 0.5581], ["N", 0.8285, 0.7115, 0.3434], ["O", 0.8215, 0.3141, 0.3127], ["Al", 0.6055, 0.7953, 0.5714], ["O", 0.3928, 0.4559, 0.4597], ["O", 0.9366, 0.9259, 0.7497], ["N", 0.4606, 0.0745, 0.6335], ["Si", 0.821, 0.5459, 0.5089], ["O", 0.1069, 0.3355, 0.328], ["O", 0.7311, 0.9423, 0.5408], ["O", 0.745, 0.49, 0.7325], ["N", 0.0308, 0.9798, 0.5032], ["Al", 0.371, 0.808, 0.7305], ["O", 0.1608, 0.4855, 0.8318], ["O", 0.5153, 0.8763, 0.6951], ["Al", 0.5601, 0.0609, 0.4891], ["Si", 0.0621, 0.4499, 0.6362], ["O", 0.0016, 0.3612, 0.239], ["O", 0.4635, 0.2239, 0.2685], ["O", 0.9624, 0.9266, 0.8445], ["H", 0.8658, 0.0023, 0.2672], ["H", 0.3203, 0.561, 0.2521], ["H", 0.1616, 0.9629, 0.2049], ["H", 0.3482, 0.4663, 0.2162], ["H", 0.6143, 0.9859, 0.8924], ["H", 0.711, 0.5518, 0.9064], ["H", 0.6684, 0.318, 0.9085], ["H", 0.9839, 0.9522, 0.8789]]}, "structure_after_r2scan": {"lattice_angstrom": [[11.424, 0.0, 0.0], [-5.712, 9.894, 0.0], [0.0, 0.0, 26.959]], "sites_fractional": [["W", 0.2238, 0.7611, 0.0658], ["Se", 0.8886, 0.4264, 0.0034], ["Se", 0.8919, 0.4289, 0.1276], ["W", 0.3891, 0.0933, 0.0666], ["Se", 0.0564, 0.7605, 0.0038], ["Se", 0.056, 0.7593, 0.1274], ["W", 0.2227, 0.2602, 0.0659], ["Se", 0.8889, 0.927, 0.0043], ["Se", 0.8904, 0.9278, 0.1286], ["W", 0.3896, 0.5941, 0.0664], ["Se", 0.0559, 0.2598, 0.0038], ["Se", 0.0571, 0.2617, 0.1276], ["W", 0.5561, 0.9272, 0.0666], ["Se", 0.2241, 0.5945, 0.0038], ["Se", 0.2219, 0.5937, 0.1279], ["W", 0.5566, 0.4287, 0.0668], ["Se", 0.2232, 0.0933, 0.0041], ["Se", 0.2223, 0.0938, 0.1279], ["W", 0.7231, 0.7609, 0.0668], ["Se", 0.3903, 0.4279, 0.0043], ["Se", 0.3888, 0.4268, 0.1279], ["W", 0.8899, 0.0939, 0.0664], ["Se", 0.5565, 0.7605, 0.0049], ["Se", 0.556, 0.7605, 0.1288], ["W", 0.7238, 0.2616, 0.0666], ["Se", 0.391, 0.9283, 0.004], ["Se", 0.3889, 0.9266, 0.1286], ["W", 0.8894, 0.5932, 0.0656], ["Se", 0.556, 0.2617, 0.0054], ["Se", 0.5557, 0.2616, 0.1287], ["W", 0.0558, 0.9269, 0.0661], ["Se", 0.7222, 0.5949, 0.0048], ["Se", 0.7249, 0.5948, 0.1286], ["W", 0.0563, 0.4275, 0.0654], ["Se", 0.7226, 0.094, 0.0047], ["Se", 0.7239, 0.0947, 0.1285], ["Al", 0.8056, 0.5881, 0.2878], ["Al", 0.7641, 0.1366, 0.7657], ["N", 0.8066, 0.638, 0.8092], ["O", 0.9893, 0.2842, 0.6746], ["O", 0.8278, 0.1341, 0.3641], ["O", 0.6871, 0.5393, 0.4874], ["O", 0.3287, 0.9073, 0.3985], ["Si", 0.7916, 0.7613, 0.838], ["O", 0.933, 0.1323, 0.5556], ["N", 0.9418, 0.5228, 0.4822], ["Al", 0.588, 0.7766, 0.8651], ["O", 0.2412, 0.619, 0.5424], ["O", 0.9498, 0.256, 0.7772], ["Al", 0.3326, 0.7743, 0.4336], ["Si", 0.0462, 0.0206, 0.4426], ["O", 0.5523, 0.8804, 0.8986], ["Al", 0.0675, 0.0087, 0.7873], ["Al", 0.2712, 0.9802, 0.6116], ["Al", 0.0819, 0.4966, 0.5175], ["O", 0.072, 0.1402, 0.2431], ["O", 0.5606, 0.0158, 0.3297], ["Al", 0.3936, 0.8779, 0.3405], ["O", 0.9821, 0.4453, 0.3903], ["O", 0.4431, 0.6388, 0.8384], ["N", 0.2243, 0.534, 0.6463], ["Si", 0.7155, 0.1118, 0.3202], ["O", 0.6866, 0.7658, 0.6214], ["Al", 0.1153, 0.3013, 0.2597], ["O", 0.6487, 0.0333, 0.4425], ["Al", 0.1235, 0.8468, 0.72], ["Al", 0.9519, 0.3132, 0.3542], ["O", 0.5715, 0.6887, 0.4424], ["Al", 0.7431, 0.7875, 0.3251], ["O", 0.9531, 0.6986, 0.7192], ["N", 0.6252, 0.1226, 0.5476], ["O", 0.8908, 0.4205, 0.8318], ["O", 0.2443, 0.8884, 0.5553], ["O", 0.5583, 0.6571, 0.3233], ["O", 0.6904, 0.5421, 0.6462], ["O", 0.7119, 0.2247, 0.7236], ["O", 0.4509, 0.1082, 0.4682], ["O", 0.4445, 0.4398, 0.7759], ["Al", 0.5115, 0.6178, 0.7782], ["N", 0.4338, 0.2391, 0.724], ["O", 0.1782, 0.6281, 0.446], ["O", 0.7624, 0.1011, 0.2633], ["N", 0.6849, 0.7991, 0.8035], ["Si", 0.6367, 0.643, 0.6594], ["Al", 0.1176, 0.7815, 0.2765], ["O", 0.2628, 0.3674, 0.5812], ["Si", 0.5627, 0.1874, 0.591], ["O", 0.4053, 0.1493, 0.375], ["O", 0.3759, 0.3587, 0.3371], ["Al", 0.7562, 0.0845, 0.5698], ["N", 0.4593, 0.8037, 0.592], ["Al", 0.3349, 0.5688, 0.5858], ["Al", 0.0246, 0.5872, 0.7076], ["Al", 0.2912, 0.614, 0.8096], ["Al", 0.7624, 0.007, 0.4132], ["Al", 0.385, 0.0776, 0.6958], ["O", 0.9755, 0.9097, 0.398], ["Si", 0.3341, 0.2999, 0.7478], ["N", 0.3659, 0.6239, 0.7445], ["O", 0.4088, 0.7526, 0.3788], ["O", 0.8324, 0.5404, 0.5658], ["O", 0.0528, 0.5033, 0.7533], ["O", 0.6995, 0.8729, 0.3693], ["O", 0.3846, 0.9674, 0.7406], ["Al", 0.19, 0.0144, 0.5194], ["Al", 0.5938, 0.3242, 0.2428], ["N", 0.3095, 0.4539, 0.2536], ["Al", 0.3376, 0.7986, 0.5469], ["N", 0.1651, 0.1827, 0.7658], ["O", 0.4134, 0.8579, 0.4882], ["O", 0.1568, 0.9184, 0.7816], ["O", 0.2066, 0.9696, 0.6735], ["O", 0.2266, 0.0886, 0.5834], ["O", 0.1254, 0.9182, 0.2369], ["Al", 0.3341, 0.2622, 0.5684], ["N", 0.6296, 0.4859, 0.2663], ["O", 0.6244, 0.3064, 0.8118], ["Al", 0.6125, 0.3086, 0.7446], ["Al", 0.4819, 0.4918, 0.2953], ["Al", 0.0757, 0.2604, 0.7302], ["O", 0.6602, 0.0956, 0.8162], ["Al", 0.3179, 0.9349, 0.8009], ["O", 0.2051, 0.0072, 0.4488], ["O", 0.1869, 0.7372, 0.7058], ["O", 0.1892, 0.123, 0.3218], ["O", 0.713, 0.7364, 0.89], ["Al", 0.7897, 0.478, 0.6252], ["O", 0.4922, 0.275, 0.5734], ["O", 0.2565, 0.3679, 0.7082], ["O", 0.0723, 0.8663, 0.3214], ["O", 0.8699, 0.916, 0.2839], ["Si", 0.8315, 0.2677, 0.2506], ["Al", 0.0674, 0.0071, 0.2786], ["O", 0.2745, 0.8074, 0.2945], ["O", 0.2563, 0.2125, 0.509], ["O", 0.4942, 0.6079, 0.5449], ["O", 0.4177, 0.0634, 0.8404], ["O", 0.8938, 0.034, 0.4517], ["Al", 0.8, 0.2515, 0.6649], ["N", 0.6966, 0.6998, 0.7204], ["O", 0.6932, 0.2965, 0.6265], ["Al", 0.5343, 0.9412, 0.6401], ["Si", 0.3508, 0.053, 0.4219], ["N", 0.1465, 0.1966, 0.4215], ["O", 0.7248, 0.4666, 0.8983], ["O", 0.0185, 0.6956, 0.3981], ["O", 0.7217, 0.0815, 0.6346], ["Al", 0.1983, 0.2555, 0.3586], ["O", 0.4671, 0.5632, 0.6599], ["Si", 0.7973, 0.6318, 0.7452], ["Si", 0.9688, 0.7852, 0.367], ["N", 0.0183, 0.393, 0.5755], ["O", 0.9644, 0.6299, 0.2664], ["O", 0.7285, 0.3028, 0.2241], ["Si", 0.2338, 0.3072, 0.4679], ["N", 0.9322, 0.4705, 0.6578], ["O", 0.7718, 0.0067, 0.735], ["Si", 0.7671, 0.8674, 0.7477], ["Si", 0.3283, 0.5321, 0.6907], ["O", 0.6303, 0.1987, 0.8998], ["Al", 0.769, 0.4685, 0.8366], ["Al", 0.5428, 0.721, 0.384], ["Si", 0.5795, 0.1608, 0.843], ["O", 0.3041, 0.7742, 0.8007], ["Si", 0.0078, 0.4137, 0.8028], ["Al", 0.8861, 0.9897, 0.5161], ["O", 0.1325, 0.3596, 0.4947], ["Si", 0.0235, 0.5731, 0.426], ["Al", 0.5354, 0.562, 0.4842], ["Al", 0.3687, 0.1985, 0.3202], ["Al", 0.0875, 0.2885, 0.5568], ["N", 0.8154, 0.6863, 0.3418], ["O", 0.8079, 0.2899, 0.3128], ["Al", 0.595, 0.7749, 0.5712], ["O", 0.3824, 0.4321, 0.4593], ["O", 0.9267, 0.9088, 0.7504], ["N", 0.4521, 0.0583, 0.6332], ["Si", 0.8131, 0.5321, 0.5085], ["O", 0.0942, 0.3124, 0.3277], ["O", 0.7201, 0.9219, 0.5403], ["O", 0.737, 0.474, 0.7345], ["N", 0.0174, 0.9551, 0.5029], ["Al", 0.36, 0.791, 0.7307], ["O", 0.1494, 0.468, 0.8316], ["O", 0.5044, 0.86, 0.6952], ["Al", 0.5498, 0.0411, 0.488], ["Si", 0.0535, 0.4327, 0.6355], ["O", 0.9884, 0.3389, 0.2391], ["O", 0.4469, 0.1975, 0.2662], ["O", 0.9508, 0.9135, 0.8445], ["H", 0.8504, 0.9785, 0.266], ["H", 0.3031, 0.5394, 0.2591], ["H", 0.1736, 0.9597, 0.2067], ["H", 0.3348, 0.4608, 0.2167], ["H", 0.61, 0.9754, 0.9041], ["H", 0.6941, 0.5272, 0.9087], ["H", 0.6589, 0.2921, 0.9095], ["H", 0.9665, 0.9445, 0.8785]]}, "definitions": "The barrier for holes is the channel's valence edge less the insulator's, and that for electrons is the insulator's conduction edge less the channel's. By our own rule, the glass's valence edge passes over one filled level for every 20 anions, which in oxides usually puts it 0.2 to 0.7 eV under the highest, and with nitrogen can put it further. Its conduction edge passes over up to as many empty levels that are spread over fewer than ten atoms.", "notes_on_the_results": {"caveats": ["The barriers rest on the dipoles of the film's faces, which the potential and the assumed amount of hydrogen set, and the standard errors leave that out. The potential feels no long-range field, and nothing keeps a film unpolarised. So a stack's barriers are for the film's middle, between faces whose own can differ by up to 1 eV in the stacks that count. An insulator that is grown on a sheet may meet it quite differently, and its screening of the sheet's gap isn't included."]}, "run_times": ["r²SCAN and HSE06 on the channel in our DFT code, 2 runs (3 to 12 atoms): 24 to 45 s each on 16 vCPUs (AMD EPYC, Intel Xeon).", "melt and quench of the film with PET-MAD, 16 runs (162 atoms): 1,344 to 4,142 s each on 4 vCPUs (AMD EPYC, Intel Xeon).", "relaxation of the sheet on the film with PET-MAD and D3, 16 runs (198 atoms): 381 to 976 s each on 4 vCPUs (AMD EPYC).", "r²SCAN+rVV10 relaxation of the stack in our DFT code, 16 runs (198 atoms): 73 to 324 s each on 16 vCPUs (AMD EPYC, Intel Xeon).", "melt, quench and vibrations of the glass with PET-MAD, on its energy's gradient, 6 runs (125 atoms): 3,963 to 4,292 s each on 4 vCPUs (AMD EPYC).", "r²SCAN relaxation of the glass in our DFT code, 6 runs (125 atoms): 87 to 322 s each on 16 vCPUs (AMD EPYC).", "levels of the glass in our DFT code, once with HSE06 and twice with dielectric-dependent PBE0, 6 runs (125 atoms): 143 to 251 s each on 16 vCPUs (AMD EPYC, Intel Xeon)."]}